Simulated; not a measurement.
{"title": "A matched pair for the selective deposition of Mo: MoCl₅, with BuSH as the inhibitor, on NiSi(010) and on SiO₂", "precursor": "MoCl₅ [molybdenum pentachloride]", "inhibitor": "BuSH [butanethiol]", "series": ["Selective deposition: MoCl₅ [molybdenum pentachloride], after BuSH [butanethiol], on two surfaces. The first is each member in turn, and the second is amorphous SiO₂ with 4.1 OH per nm²"], "method": "Plane-wave PAW DFT, on periodic slabs. Learned potentials quenched any glass and proposed the poses and paths, and r²SCAN+rVV10 refined the lowest, so it gives the structures, bond lengths and charges. The other functionals' energies are single points on those structures, with hybrids only where the slab has a gap. A lower pose or path may exist, and only a few sorts of first reaction were searched. On a layer those were up to three sorts at what is left of the surface, and one attack on the inhibitor.", "known_errors": "Such calculations failed our test of whether they predict a measured selectivity. A kinetic rule, which we fixed beforehand, turned their energies into a call of growth on one surface, on the other, or with no selectivity. It was right for 22 of 50 published cases (44%), where always saying “no selectivity” is right for 25. Of the 25 selective cases it got 6 and had 3 backwards, and it called 9 of the other 25 selective. Where all the functionals agreed it was right for 19 of 38. On 24 further cases it got 11, as does that same guess. This tests the slabs, the energies and that rule together, and says nothing of any one energy's accuracy. The simpler comparisons of rates that are given here weren't tested themselves, and neither they nor the methods' agreement should be read as a forecast of whether or where a film grows. Each surface is one small, ideal patch, which is taken to stay as it is. A rate is that of the most reactive site that was found, however scarce, so a face with few such sites can seem as reactive as one with many. Steps, grain boundaries, dirt, later reactions, the precursor's decomposition in the gas and the growth of nuclei are left out, so a ratio of first steps' rates isn't a film's selectivity. This method's transition states missed our check against measurements: r²SCAN+rVV10 put 18 of 19, mostly of small molecules on silicon and metals, lower against the gas than experiments do, and was off by 0.38 eV on average (76% of their mean size, or 3.7 decades in a rate at 250 °C), and rev-vdW-DF2 by 0.30 eV (59%). A second check judged r²SCAN+rVV10's mean errors by pass marks that we fixed beforehand. Its measurements are mostly of small molecules, and its desorptions mostly of weakly bound ones, near 200 K. The 55 free-energy barriers to desorption from metals were 22% off, mostly too high, which passes, but is no better than guessing one value for all (rev-vdW-DF2 was 30% off, mostly too low, and misses). Without Au and Ag r²SCAN+rVV10's error is 32%, which would miss. The 31 on bare oxides and graphite were 18% off, which passes (rev-vdW-DF2 was 29% off, and misses). The 20 prefactors of desorption were 1.5 decades off, mostly too high, which only just passes, but is no better than guessing one value for all. The 16 free-energy barriers to a first reaction on metals were 26% off, mostly too low, which misses (rev-vdW-DF2 was 26% off, mostly too low, and misses). The 14 free-energy barriers to a layer's decomposition on metals were 51% off, mostly too high, which misses, and is no better than guessing one value for all (rev-vdW-DF2 was 50% off, and misses). The worst was four times too high, in a perfect layer that left its fragments no free site, and 3 more layers gave no value. The 10 chances that a precursor reacts at a collision were 4.2 decades off, too high in 8, which misses, and is no better than guessing one value for all (rev-vdW-DF2 was 4.0 decades off, too high in 8, and misses). About half of those references are our estimates from the dose that saturates a face, whereas the calculation is for its best site. The 12 chances that H₂ or CH₄ reacts at a collision with a metal were 1.6 decades off, too high in 12, which passes (rev-vdW-DF2 was 1.0 decades off, too high in 10, and passes). The 43 full layers' densities were 27% off, which misses. On metals the outcome was right for 42 of 43 molecules that react on heating, and 18 of 27 that leave whole, which misses. Another 5 of its slowest cases hadn't ended. No rate was checked for a precursor of Mo, Ru or Hf, on a native oxide, or for any precursor on a layer. The NiSi(010) slab isn't in its lowest form. The values here count from the slab as it was prepared, unless they say otherwise. We didn't test whether a state has taken a lower form. The SiO₂ slab isn't in its lowest form. The values here count from the slab as it was prepared, unless they say otherwise.", "definitions": "Energies are electronic ones, in eV, with no zero-point term. A binding energy, a top and a reaction energy count from the surface and the molecule apart, and are negative where they lie lower. A reaction's top is its highest saddle, or what stands in for one, and its products may lie higher still. Its barrier is that top above the whole molecule's bound state, as it's given. No barrier was searched between that state and the gas or a path's start, so the desorption barrier is taken as the binding's size. A reaction's values are those of the site where its path was followed, and its product may lie lower at another. A table of the fastest reaction's rates takes each method's own fastest at each temperature. But on a layer each reaction's way in from the gas was followed too, and gives the top where it's the harder step. A layer's loss counts from the intact layer, with any co-reactant apart. It's that of one of the better-held molecules, so a weaker one may go sooner, and the last ones later. A method that has no value for it is given r²SCAN+rVV10's in the fates. Those and the uptakes are a freshly dosed layer's, before any co-reactant. A star marks what is bound to the surface, and ·H a molecule or ligand that has taken up a hydrogen.", "rates": {"about": "Rates are by transition-state theory, from each named method's energies on r²SCAN+rVV10's structures, with a value for each temperature. The spread is the range of the methods' logarithms. rev-vdW-DF2 and optB88-vdW are close kin, so their agreement shows little. Gases are ideal, with their translation, rigid rotation, symmetry number and spin. Calculated vibrations are r²SCAN+rVV10's harmonic ones, of the whole molecule and of the surface's light atoms that it engages. A small imaginary one counts as real, and any under 50 cm⁻¹ is raised to that. Vibrations from the clean face are r²SCAN+rVV10's harmonic ones for the same sort of state without the inhibitor, so they leave out any entropy that crowding takes. Estimated vibrations come from a rule of ours, which turns a gas's rigid motions into soft vibrations and is fitted to calculated ones, so their prefactors are only typical ones. On 919 calculated states, most of them outside that fit, it misses the free energy's thermal part by 12% on average (about 13-fold in a rate at 280 °C), and by far more with bulky ligands, so it's shifted to match a like calculated state where there is one. Every site is taken to cover 0.2 nm², to match the calculated one, to ignore its neighbours and to trap each molecule that strikes it while it's empty. Desorption follows from that by detailed balance. “At once” marks a constant over kT/h, about 10¹³ s⁻¹, where this theory fails and no spread is given. A reaction's rate is how fast an unreacted site is converted for good, if that were its only reaction. A product can fall back until its by-product leaves, or until a further step uses it up, which is assumed to take a second. Only the time that a site spends unreacted is counted, so a rate can exceed that step's. A reaction with no barrier, whose product lies below the bound molecule, is taken straight from the gas, with no wait as that molecule, so its rate is an upper limit. A layer's group that leaves as a molecule counts as lost only once it's in the gas. An H atom that splits off an arriving molecule on a metal is assumed not to return. The rate includes the wait for a molecule, so it can't exceed the collisions, and methods that all reach that limit may still differ on the barrier. Tunnelling, other conformers and a weakly bound molecule's free gliding are left out, so the spread isn't the whole error. These are single steps on an ideal face, and not rates of growth.", "celsius": [250, 400, 550], "pressures_Pa": {"precursor": 10, "inhibitor": 100}}, "surfaces": {"NiSi(010)": {"is": "bare NiSi(010), in the setting Pnma, whose b is the shortest axis", "note": "This five-layer slab takes a (1×2) distortion of up to 0.5 Å, which is calculated and not a measured one, and an adsorbate can change it.", "work_function_eV": {"r²SCAN+rVV10": 4.78}}, "SiO₂": {"is": "amorphous SiO₂ with 4.1 OH per nm²", "note": "This is one patch of 1.5 nm² of one glass, whose sites differ from each other and from other patches'. It has strained small rings, and hollows about 5 Å deep.", "slab's_band_edges_from_the_vacuum_eV": {"r²SCAN+rVV10": {"highest_filled": -8.15, "lowest_empty": -1.93}, "HSE06-D3(BJ)": {"highest_filled": -9.09, "lowest_empty": -1.75}}}}, "precursor_on_the_clean_surfaces": {"NiSi(010)": {"whole_molecule": {"held_by": "1 bond between its Mo and the face's Si, 2 bonds between its Cl and the face's Si and 3 bonds between its Cl and the face's Ni", "shortest_distances_Å": {"its Mo to the face's Si": 2.54, "its Cl to the face's Si": 2.21, "its Cl to the face's Ni": 2.26}, "its_most_stretched_bond": "Mo–Cl, by 19%", "bader_charge_of_the_bound_molecule_e": -1.59, "binding_energy_eV": {"r²SCAN+rVV10": -4.58, "rev-vdW-DF2": -3.83, "optB88-vdW": -3.85, "spread": "0.75 eV (16%)"}, "vibrations": "calculated", "desorption": {"log10_prefactor_per_second_at_400_C": 18.6, "log10_rate_constant_per_second": {"r²SCAN+rVV10": [-24.1, -14.6, -8.5], "rev-vdW-DF2": [-16.9, -9.0, -4.0], "optB88-vdW": [-17.1, -9.1, -4.1], "spread": [7.2, 5.6, 4.5]}}}, "fastest_reaction_by_r²SCAN+rVV10_at_400_C": {"equation": "MoCl₅ → MoCl₄* + Cl*", "doubts": ["Some of these results are doubtful; see the notes after them."], "sort": "scission of its Mo–Cl bond", "bader_charge_of_the_gas's_atoms_at_its_end_e": -1.75, "reaction_energy_eV": {"r²SCAN+rVV10": -4.76, "rev-vdW-DF2": -3.97, "optB88-vdW": -4.06, "spread": "0.79 eV (17%)"}, "vibrations": "calculated", "notes_on_the_results": {"doubts": ["No barrier was found on the path to its product, so its rate is an upper limit."]}}}, "SiO₂": {"cell": "1.45 nm², 101 atoms before the gas, 1×1 k-points and 540 eV", "whole_molecule": {"held_by": "1 bond between its Mo and the face's O and 1 hydrogen bond between its Cl and the face's H", "shortest_distances_Å": {"its Mo to the face's O": 2.28, "its Cl to the face's H": 2.11}, "bader_charge_of_the_bound_molecule_e": -0.04, "binding_energy_eV": {"r²SCAN+rVV10": -1.08, "rev-vdW-DF2": -0.9, "optB88-vdW": -1.18, "HSE06-D3(BJ)": -1.15, "spread": "0.28 eV (26%)"}, "vibrations": "calculated", "desorption": {"log10_prefactor_per_second_at_400_C": 17.6, "log10_rate_constant_per_second": {"r²SCAN+rVV10": [8.3, 10.4, 11.7], "rev-vdW-DF2": [10.0, 11.7, 12.8], "optB88-vdW": [7.4, 9.7, 11.1], "HSE06-D3(BJ)": [7.6, 9.9, 11.3], "spread": [2.6, 2.0, 1.7]}}}, "fastest_reaction_by_r²SCAN+rVV10_at_400_C": {"equation": "O–H* + MoCl₅ → O–MoCl₄* + HCl", "doubts": ["Some of these results are doubtful; see the notes after them."], "sort": "exchange of its Cl with the face's O–H", "lengths_at_its_top_Å": {"O–H, parting": 1.83, "H–Cl, forming": 1.31, "Mo–O, forming": 1.96}, "reaction_energy_with_the_by_product_in_the_gas_eV": {"r²SCAN+rVV10": -0.2, "rev-vdW-DF2": -0.15, "optB88-vdW": -0.4, "HSE06-D3(BJ)": -0.35, "spread": "0.25 eV (125%)"}, "the_same_with_the_product_settled_to_a_lower_form_which_the_rates_do_not_use_eV": {"r²SCAN+rVV10": -0.67, "rev-vdW-DF2": -0.5, "optB88-vdW": -0.65, "HSE06-D3(BJ)": -0.72, "spread": "0.22 eV (33%)"}, "desorption_barrier_of_the_by_product_eV": {"r²SCAN+rVV10": 0.34, "rev-vdW-DF2": 0.31, "optB88-vdW": 0.4, "HSE06-D3(BJ)": 0.37, "spread": "0.09 eV (26%)"}, "vibrations": "calculated", "log10_prefactor_per_second_at_400_C": 13.3, "notes_on_the_results": {"doubts": ["Another proposed path, which might be lower, came to nothing in DFT."]}}, "other_reactions": [{"equation": "MoCl₅ → MoCl₄* + Cl*", "no_result": "DFT followed it, but its top, its product or its rate was unsound, so its values are left out. As calculated it wasn't clearly faster than those that are given, though it might be."}]}}, "inhibitor_on_the_clean_surfaces": {"NiSi(010)": {"whole_molecule": {"held_by": "1 bond between its S and the face's Ni", "shortest_distances_Å": {"its S to the face's Ni": 2.25}, "bader_charge_of_the_bound_molecule_e": 0.06, "binding_energy_eV": {"r²SCAN+rVV10": -1.36, "rev-vdW-DF2": -1.17, "optB88-vdW": -1.2, "spread": "0.19 eV (14%)"}, "vibrations": "calculated", "desorption": {"log10_prefactor_per_second_at_400_C": 17.3, "log10_rate_constant_per_second": {"r²SCAN+rVV10": [5.3, 8.0, 9.7], "rev-vdW-DF2": [7.1, 9.4, 10.8], "optB88-vdW": [6.8, 9.2, 10.6], "spread": [1.8, 1.4, 1.1]}}}, "fastest_reaction_by_r²SCAN+rVV10_at_400_C": {"equation": "BuSH → SBu* + H*, by S–H scission", "sort": "scission of its S–H bond", "lengths_at_its_top_Å": {"S–H, parting": 1.48}, "bader_charge_of_the_gas's_atoms_at_its_end_e": -1.35, "vibrations": "calculated", "log10_prefactor_per_second_at_400_C": 12.7}, "other_reactions": [{"equation": "BuSH → C₄H₉S* + H*, by C–H scission", "doubts": ["Some of these results are doubtful; see the notes after them."], "notes_on_the_results": {"doubts": ["Its reaction energy is that of a lower form of the product, to which no way was calculated."]}}]}, "SiO₂": {"cell": "1.45 nm², 101 atoms before the gas, 1×1 k-points and 540 eV", "whole_molecule": {"held_by": "2 hydrogen bonds between its S and the face's H", "shortest_distances_Å": {"its S to the face's H": 2.17}, "bader_charge_of_the_bound_molecule_e": 0.09, "binding_energy_eV": {"r²SCAN+rVV10": -0.94, "rev-vdW-DF2": -0.9, "optB88-vdW": -1.14, "HSE06-D3(BJ)": -1.03, "ωB97M-V": -0.94, "spread": "0.24 eV (26%)"}, "vibrations": "calculated", "desorption": {"log10_prefactor_per_second_at_400_C": 17.2, "log10_rate_constant_per_second": {"r²SCAN+rVV10": [9.5, 11.2, 12.3], "rev-vdW-DF2": [9.9, 11.6, 12.6], "optB88-vdW": [7.5, 9.7, 11.1], "HSE06-D3(BJ)": [8.6, 10.6, 11.8], "ωB97M-V": [9.5, 11.3, 12.3], "spread": [2.4, 1.9, 1.5]}}}, "fastest_reaction_by_r²SCAN+rVV10_at_400_C": {"equation": "OH* + BuSH → SBu* + H₂O", "sort": "condensation of its S–H with the face's O–H group", "lengths_at_its_top_Å": {"S–H, parting": 1.68, "Si–O, parting": 1.74, "H–O, forming": 1.16, "Si–S, forming": 2.47}, "desorption_barrier_of_the_by_product_eV": {"r²SCAN+rVV10": 0.2, "rev-vdW-DF2": 0.06, "optB88-vdW": 0.13, "HSE06-D3(BJ)": 0.06, "ωB97M-V": 0.17, "spread": "0.14 eV (70%)"}, "vibrations": "calculated", "log10_prefactor_per_second_at_400_C": 11.9}, "other_reactions": [{"equation": "BuSH → SBu* + H*, by S–H scission, opening one of the face's Si–O bonds", "notes_on_the_results": {"doubts": ["At 400 °C its product mostly falls back.", "A path with a saddle 0.12 eV lower was passed over, for its poorer product or its other stages."]}}]}}, "inhibitor_layers": {"NiSi(010)": {"form": "a layer of C₄H₉S and H from BuSH, held by S–Si bonds (BuSH → C₄H₉S* + H*)", "molecules_in_the_cell": 5, "molecules_per_nm2": 4.4, "height_Å": 7.1, "bonds_to_the_face": {"S–Ni": {"for_each_molecule": 1.6, "mean_Å": 2.27}, "S–Si": {"for_each_molecule": 0.6, "mean_Å": 2.32}}, "share_of_the_face_hidden_from_above": 0.97, "widest_opening_from_above_Å": 0.8, "widest_opening_with_one_missing_Å": 1.0, "energy_of_adding_the_first_eV": {"r²SCAN+rVV10": -2.58, "rev-vdW-DF2": -2.29, "optB88-vdW": -2.4, "spread": "0.29 eV (11%)"}, "loss_by_heat": {"equation": "C₄H₉S* → C₄H₉* + S*", "doubts": ["Some of these results are doubtful; see the notes after them."], "reaction_energy_eV": {"r²SCAN+rVV10": 0.13, "rev-vdW-DF2": 0.08, "optB88-vdW": 0.03, "spread": "0.10 eV (77%)"}, "vibrations": "calculated and estimated", "log10_rate_of_crossing_its_top_per_molecule_per_second": {"r²SCAN+rVV10": [8.9, 10.0, 10.6], "rev-vdW-DF2": [8.9, 9.9, 10.6], "optB88-vdW": [9.5, 10.4, 11.0], "spread": [0.6, 0.5, 0.4]}, "notes_on_the_results": {"doubts": ["By r²SCAN+rVV10 at 400 °C its product mostly falls back, so its rate of crossing is an upper limit on its decomposing by this path.", "Another proposed path, which might be lower, came to nothing in DFT.", "In C₄H₉S* → C₄H₉* + S* nothing was followed to the gas. Its products were reached by no joined path, and may still lie far above their lowest places. So the molecule may decompose nearly as fast as it crosses that top.", "Its reaction energy is that of a lower form of the product, to which no way was calculated.", "The layer is crowded, in that its weakest molecule gains 1.0 eV less than a lone one in r²SCAN+rVV10. Any one molecule's loss can relieve that, so a fast loss may only thin the layer."]}}}, "SiO₂": {"form": "a layer of C₄H₉S from BuSH, held by S–Si bonds, in place of some of the face's OH (BuSH + OH* → C₄H₉S* + H₂O)", "molecules_in_the_cell": 5, "molecules_per_nm2": 3.4, "height_Å": 3.5, "bonds_to_the_face": {"S–Si": {"for_each_molecule": 1.0, "mean_Å": 2.11}}, "share_of_the_face_hidden_from_above": 0.94, "widest_opening_from_above_Å": 1.6, "widest_opening_with_one_missing_Å": 2.4, "face's_protons_left_in_the_cell": {"O–H": 1}, "energy_of_adding_the_first_eV": {"r²SCAN+rVV10": 0.24, "rev-vdW-DF2": 0.19, "optB88-vdW": 0.06, "HSE06-D3(BJ)": 0.06, "ωB97M-V": 0.2, "spread": "0.18 eV (75%)"}, "notes_on_the_results": {"doubts": ["By r²SCAN+rVV10 this form wouldn't be taken up in 100 s at 100 Pa and then stay for a second, between 100 and 300 °C, so the layer may not form.", "At 200 °C, with the inhibitor at 100 Pa and what it gives off at 0.1 Pa, this layer's free energy is about 1.7 eV a cell above that of the clean face, by r²SCAN+rVV10 and a lone molecule's thermal terms. So it would fill only with more of the inhibitor, or less of that gas."]}}}, "precursor_on_a_full_layer": {"NiSi(010)": {"note": "These take the layer as given, though r²SCAN+rVV10 doesn't show it to stay at 250 or 400 or 550 °C.", "doubts": ["Some of these results are doubtful; see the notes after them."], "whole_molecule": {"held_by": "the charge that it has traded with the surface, with no bond or hydrogen bond, going by distances", "shortest_distances_Å": {"its Cl to an inhibitor's H": 2.65}, "height_of_its_Mo_above_the_undisturbed_layer's_highest_heavy_atom_Å": 0.5, "bader_charge_of_the_bound_molecule_e": -0.67, "binding_energy_eV": {"r²SCAN+rVV10": -1.66, "rev-vdW-DF2": -1.3, "optB88-vdW": -1.61, "spread": "0.36 eV (22%)"}, "vibrations": "estimated", "desorption": {"log10_prefactor_per_second_at_400_C": 16.8, "log10_rate_constant_per_second": {"r²SCAN+rVV10": [2.2, 5.5, 7.5], "rev-vdW-DF2": [5.6, 8.2, 9.7], "optB88-vdW": [2.7, 5.9, 7.9], "spread": [3.4, 2.7, 2.2]}}}, "other_reactions": [{"equation": "MoCl₅ → MoCl₄* + Cl*", "doubts": ["Some of these results are doubtful; see the notes after them."], "r²SCAN+rVV10": {"reaction_energy_eV": -0.89}, "notes_on_the_results": {"doubts": ["At 400 °C its product mostly falls back.", "Other bonds changed too, or an inhibitor was pushed up, and the energies include that."]}}], "notes_on_the_results": {"doubts": ["The bound precursor is partly or wholly an ion, with no bond to the face or the layer. Such ions repel, so this binding holds only for about one to a cell, and doesn't show that they would fill the sites. No hybrid checked that transfer of charge, which semilocal functionals tend to overstate."]}}, "SiO₂": "It wasn't calculated, since this layer isn't shown to stay at any of these temperatures, by any of the methods."}, "precursor_on_a_layer_with_one_molecule_missing": {"NiSi(010)": {"note": "These take the layer as given, though r²SCAN+rVV10 doesn't show it to stay at 250 or 400 or 550 °C.", "doubts": ["Some of these results are doubtful; see the notes after them."], "not_searched": ["No further reaction was searched, since in the learned potential the precursor reacts freely with the face itself."], "whole_molecule": {"held_by": "bonding of its Cl to the face's Ni, bonding of its Mo to an inhibitor's H and bonding of its Mo to an inhibitor's S", "shortest_distances_Å": {"its Mo to an inhibitor's S": 2.69, "its Mo to an inhibitor's H": 1.92, "its Cl to the face's Ni": 2.29}, "height_of_its_Mo_above_the_undisturbed_layer's_highest_heavy_atom_Å": -2.1, "bader_charge_of_the_bound_molecule_e": -1.12, "binding_energy_eV": {"r²SCAN+rVV10": -2.11, "rev-vdW-DF2": -1.57, "optB88-vdW": -1.74, "spread": "0.54 eV (26%)"}, "vibrations": "estimated", "desorption": {"log10_prefactor_per_second_at_400_C": 17.5, "log10_rate_constant_per_second": {"r²SCAN+rVV10": [-1.5, 2.8, 5.5], "rev-vdW-DF2": [3.8, 6.9, 8.8], "optB88-vdW": [2.2, 5.6, 7.8], "spread": [5.3, 4.1, 3.3]}}}, "fastest_reaction_by_r²SCAN+rVV10_at_400_C": {"equation": "MoCl₅ → MoCl₄* + Cl*", "doubts": ["Some of these results are doubtful; see the notes after them."], "sort": "scission of its Mo–Cl bond", "lengths_at_its_top_Å": {"Mo–Cl, parting": 3.31}, "reaction_energy_eV": {"r²SCAN+rVV10": -2.0, "rev-vdW-DF2": -1.42, "optB88-vdW": -1.62, "spread": "0.58 eV (29%)"}, "vibrations": "from the clean face and estimated", "log10_prefactor_per_second_at_400_C": 13.2, "notes_on_the_results": {"doubts": ["By r²SCAN+rVV10 at 400 °C its product mostly falls back, so its rate rests on the assumed further step, and would be higher if that is quicker, as when its parts move apart on the metal or one of them desorbs.", "Its saddle wasn't followed down to the reactants and the products.", "The search met a form of the layer that lies 0.19 eV below the one that it was given, and its energies count from that."]}}, "notes_on_the_results": {"doubts": ["The search met a form of the layer that lies 0.19 eV below the one that it was given, and its energies count from that.", "Other bonds changed too, or an inhibitor was pushed up, and the energies include that."]}}, "SiO₂": "It wasn't calculated, since this layer isn't shown to stay at any of these temperatures, by any of the methods."}, "comparison": {"about": "These are calculated steps on ideal slabs, and no forecast of whether or where a film grows, even where the methods agree. A rule that we built on such steps called 22 of 50 published cases of selective deposition rightly (44%), where always saying “no selectivity” gets 25. What follows comes from the same states as the rates above. The precursor's uptake is how often an empty site gains it for at least a second. Where the bound molecule stays that long, every collision is assumed to count, less any that a calculated saddle before that state turns back. Otherwise it's the collisions times the chance of its likeliest reaction that leaves its central atom there. It has a range where a product can fall back or carry that atom off, or where the whole molecule, if it ignored its neighbours, would fill most sites but leaves within a second, as the further step that uses that state up takes a second or no time. Where r²SCAN+rVV10 has a by-product leave within that second, its calculated exit is the further step, and gives no range. By our own criterion the inhibitor stays where a lone molecule takes the layer's form within 100 s at 100 Pa, and then can't return to the gas within a second. A form that loses an H to a metal, or an acidic one to a bare metallic nitride's N or a metal's adsorbed O (whose hop to the metal is assumed), stays instead unless it's over 0.2 eV uphill in free energy, with that H adsorbed or gone as H₂ at 0.1 Pa, and always where we lack the H's energy. The layer is then taken to be complete, unless heat removes one of its molecules, or takes one over the top of a scission on a metal (other than a β hydrogen's), within a second, which may only thin it, and the precursor then has no rate. Nor has it where a form that wouldn't last crosses such a top, or loses one of two fragments other than H, sooner than it returns to the gas. Otherwise, where no form stays the surface is taken to be clean, though a few molecules may still break there, and where only another form does, whose layer wasn't calculated, the precursor has no rate. A layer is full by our own cut-off on what a further molecule gains, and a missing molecule's site is as it was before the inhibitor came. Further bonds, cross-links and reactions of a molecule's leftover ligands are left out, and only a few sorts of loss were searched. A form that has given off a by-product is assumed not to return, though on a hydroxylated oxide it might, by taking a neighbouring OH's proton.", "the_inhibitor's_fate": {"NiSi(010)": {"r²SCAN+rVV10": ["thins or decomposes", "thins or decomposes", "thins or decomposes"], "rev-vdW-DF2": ["thins or decomposes", "thins or decomposes", "thins or decomposes"], "optB88-vdW": ["thins or decomposes", "thins or decomposes", "thins or decomposes"]}, "SiO₂": {"r²SCAN+rVV10": ["reacts too slowly to stay", "reacts too slowly to stay", "reacts too slowly to stay"], "rev-vdW-DF2": ["reacts too slowly to stay", "reacts too slowly to stay", "reacts too slowly to stay"], "optB88-vdW": ["reacts too slowly to stay", "reacts too slowly to stay", "reacts too slowly to stay"], "HSE06-D3(BJ)": ["reacts too slowly to stay", "reacts too slowly to stay", "reacts too slowly to stay"], "ωB97M-V": ["reacts too slowly to stay", "reacts too slowly to stay", "reacts too slowly to stay"]}}, "log10_of_the_precursor's_uptake_on_NiSi(010)_over_that_on_SiO₂": {"without the inhibitor": {"r²SCAN+rVV10": [1.0, 1.8, 2.2], "rev-vdW-DF2": [2.0, 2.5, 2.8], "optB88-vdW": [0.0, 0.4, 1.0], "spread": [2.0, 2.1, 1.8]}}, "at_400_C": {"the inhibitor": "By r²SCAN+rVV10, on NiSi(010) the inhibitor thins or decomposes, and on SiO₂ it reacts too slowly to stay. On NiSi(010) heat breaks up a better-held molecule of the layer in very roughly 10^-10 s (C₄H₉S* → C₄H₉* + S*, +0.1 eV), though its fragments may rejoin. What that leaves can differ from the calculated gap.", "without the inhibitor": "By r²SCAN+rVV10, on NiSi(010) the precursor binds by 4.6 eV and stays, and is assumed to be taken up at every collision, which is an upper limit, as any barrier on its way in is left out. On SiO₂ the precursor is taken up by reacting (O–H* + MoCl₅ → O–MoCl₄* + HCl), at about 10^2 s⁻¹. On SiO₂ that reaction may have an easier way than the one that is given, so the rate may be too low. Its calculated uptake is at least tenfold faster on NiSi(010) by r²SCAN+rVV10 and rev-vdW-DF2, but within tenfold on the two by optB88-vdW. It's over 1 s⁻¹ on both by all 3 methods."}}, "run_times": {"about": "Measured hours of all the calculations that this pair draws on, most of which other records share. A card is a GPU.", "programs": ["dft", "dft", "PET-MAD-S 1.6.0", "simple-dftd3 1.7"], "r²SCAN+rVV10": {"core_hours": 1186.23}, "rev-vdW-DF2": {"core_hours": 94.82}, "optB88-vdW": {"core_hours": 101.88}, "HSE06-D3(BJ)": {"core_hours": 1.54, "card_hours": 0.15}, "ωB97M-V": {"core_hours": 0.53, "card_hours": 0.15}, "searches, and other runs": {"core_hours": 412.57, "card_hours": 0.2}}}